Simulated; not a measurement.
{"formula": "Ag3Br5", "space_group": "P-1", "property": "electric field gradients and quadrupole couplings", "method": {"name": "r²SCAN+rVV10", "program": "dft", "known_error": "In our tests on 74 crystals, 83 quadrupole couplings of various elements lay typically 10% from the measured ones, and within 25% four times in five, though small ones can be far off."}, "notes": ["The gradients are for atoms at rest. Vzz is the tensor's principal value of largest size. A coupling is the size of eQVzz/h, for the isotope's tabulated quadrupole moment Q (Stone, IAEA, INDC(NDS)-0833, 2021). A site's number counts its element's sites in the structure's order."], "caution": "The crystal's structure or ground state is in some doubt; see the notes after the results.", "values": {"sites": {"Ag1": {"Vzz_1e21_V_per_m2": 4.67, "asymmetry": 0.78}, "Ag2": {"Vzz_1e21_V_per_m2": 10.0, "asymmetry": 0.35}, "Ag3": {"Vzz_1e21_V_per_m2": -14.8, "asymmetry": 0.1}, "Br1": {"Vzz_1e21_V_per_m2": 107, "asymmetry": 0.06, "Vzz_axis": "towards a neighbouring Br", "isotope": "79Br", "quadrupole_coupling_size_MHz": 801, "highest_NQR_line_MHz": 401}, "Br2": {"Vzz_1e21_V_per_m2": 46.5, "asymmetry": 0.1, "Vzz_axis": "towards a neighbouring Br", "isotope": "79Br", "quadrupole_coupling_size_MHz": 347, "highest_NQR_line_MHz": 174}, "Br3": {"Vzz_1e21_V_per_m2": 15.9, "asymmetry": 0.09, "Vzz_axis": "towards a neighbouring Ag", "isotope": "79Br", "quadrupole_coupling_size_MHz": 119, "highest_NQR_line_MHz": 59.5}}}, "structure": {"cell": {"a": 4.149, "b": 6.978, "c": 8.7, "alpha": 62.1, "beta": 74.11, "gamma": 86.17}, "sites": [["Ag", "1a", 0, 0, 0], ["Ag", "1e", 0.5, 0.5, 0], ["Ag", "1f", 0.5, 0, 0.5], ["Br", "1g", 0, 0.5, 0.5], ["Br", "2i", 0.1313, 0.4635, 0.7854], ["Br", "2i", 0.3974, 0.058, 0.2091]], "relaxed_in": "r²SCAN+rVV10", "starting_structure": "a calculated one from the Alexandria database"}, "ground_state": {"method": "r²SCAN+rVV10", "program": "dft", "energy_above_hull_meV_per_atom": 63, "magnetic_order": "none"}, "notes_on_the_results": {"notes": ["By Löwdin's projections, Br1's p orbital along the axis of Vzz holds 1.08 electrons, and the two across it 1.98 each on average; Br2's p orbital along the axis of Vzz holds 1.49 electrons, and the two across it 1.91 each on average; Br3's p orbital along the axis of Vzz holds 1.76 electrons, and the two across it 1.88 each on average. These counts move charge from anions to cations, so they compare only between sites with like neighbours, and to about 0.03 electron. In our tests such counts followed large changes of a gradient, but not always those of about 10%.", "The remaining notes are on the crystal's structure and ground state.", "The crystal's relaxation moved far from the starting structure.", "At its size, the gap in r²SCAN+rVV10 is typically 20 to 40% too narrow, by our tests, and can be under half the real one."]}, "run_times": {"this_property": ["r²SCAN+rVV10 single point with electric field gradients (8 atoms, 200 k-points): 10 s on 16 vCPUs (Intel Xeon).", "r²SCAN+rVV10 single point (8 atoms, 200 k-points): 7 s on 16 vCPUs (AMD EPYC).", "Together these used 4.5 vCPU-minutes."]}}